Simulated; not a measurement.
{"formula": "SrMnO3", "space_group": "Pm-3m", "property": "altermagnetism and spin splitting", "method": {"name": "r²SCAN+U (U = 1.7 eV on Mn)", "program": "dft", "known_error": "Its classing of a given order agreed with a second analysis for all 137 antiferromagnets in our tests, so it is as sure as the calculated order and structure."}, "notes": ["In the calculated order, spins are opposed in all of the Mn–Mn pairs at 3.80 Å and in none at 5.37 Å. The real crystal's pattern can be another.", "The remaining notes are on the crystal's structure and ground state.", "In our tests on oxides, the gap in r²SCAN with a U missed measured ones by 0.5 eV on average, and was about as often too wide as too narrow.", "r²SCAN+U can choose the wrong magnetic order, or give one to a crystal that really has none."], "values": {"is_altermagnet": false, "largest_spin_moment_within_a_sphere_μB": 2.51}, "measured": ["Measured: ordered moment 2.6 μB (cubic, for Mn, 77 K).", "Measured: ordered moment 2.6 μB (cubic perovskite, for Mn)."], "structure": {"cell": {"a": 3.798}, "sites": [["Sr", "1a", 0, 0, 0], ["Mn", "1b", 0.5, 0.5, 0.5], ["O", "3c", 0, 0.5, 0.5]], "relaxed_in": "r²SCAN+U (U = 1.7 eV on Mn)", "starting_structure": "a calculated one from the Materials Project"}, "ground_state": {"method": "r²SCAN+U", "program": "dft", "energy_above_hull_meV_per_atom": 40, "magnetic_order": "antiferromagnetic"}, "notes_on_the_results": {"notes": ["It isn't an altermagnet, since a translation takes one spin's atoms to the other's, which makes the two spins' bands the same at every k-point. None of the orders that were searched is one.", "The remaining notes are on the crystal's structure and ground state.", "The crystal lies 40 meV per atom above another structure of this formula, one from the Materials Project in space group C222_1."]}}